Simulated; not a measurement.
{"formula": "La7RuPt4", "space_group": "Cm", "property": "electric field gradients and quadrupole couplings", "method": {"name": "r²SCAN", "program": "dft", "known_error": "These runs use's own PAW data, which differ from the ground state's."}, "notes": ["The gradients are for atoms at rest. Vzz is the tensor's principal value of largest size. A coupling is the size of eQVzz/h, for the isotope's tabulated quadrupole moment Q (Stone, IAEA, INDC(NDS)-0833, 2021). A site's number counts its element's sites in the structure's order.", "Spin–orbit coupling is left out, which can move the gradients at and beside Pt. In our tests it moved some heavy elements' by next to nothing, and Bi's in Bi₂Se₃ by over half."], "caution": "Some of these results are doubtful; see the notes after them.", "structure": {"cell": {"a": 13.884, "b": 4.142, "c": 12.629, "beta": 105.9}, "sites": [["La", "2a", 0, 0, 0], ["La", "2a", 0.0692, 0, 0.307], ["La", "2a", 0.2296, 0, 0.8682], ["La", "2a", 0.3803, 0, 0.4098], ["La", "2a", 0.4741, 0, 0.7251], ["La", "2a", 0.686, 0, 0.578], ["La", "2a", 0.7633, 0, 0.1367], ["Ru", "2a", 0.6237, 0, 0.9393], ["Pt", "2a", 0.0306, 0, 0.5416], ["Pt", "2a", 0.4235, 0, 0.1745], ["Pt", "2a", 0.725, 0, 0.3594], ["Pt", "2a", 0.8468, 0, 0.7857]], "relaxed_in": "r²SCAN", "starting_structure": "a calculated one from the Alexandria database"}, "values": {"sites": {"La1": {"Vzz_1e21_V_per_m2": 5.72, "asymmetry": 0.22, "isotope": "139La", "quadrupole_coupling_size_MHz": 28.5, "highest_NQR_line_MHz": 6.07}, "La2": {"Vzz_1e21_V_per_m2": 7.0, "asymmetry": 0.14, "isotope": "139La", "quadrupole_coupling_size_MHz": 34.9, "highest_NQR_line_MHz": 7.46}, "La3": {"Vzz_1e21_V_per_m2": 6.32, "asymmetry": 0.02, "isotope": "139La", "quadrupole_coupling_size_MHz": 31.5, "highest_NQR_line_MHz": 6.75}, "La4": {"Vzz_1e21_V_per_m2": 6.13, "asymmetry": 0.13, "isotope": "139La", "quadrupole_coupling_size_MHz": 30.5, "highest_NQR_line_MHz": 6.53}, "La5": {"Vzz_1e21_V_per_m2": 7.27, "asymmetry": 0.07, "isotope": "139La", "quadrupole_coupling_size_MHz": 36.2, "highest_NQR_line_MHz": 7.75}, "La6": {"Vzz_1e21_V_per_m2": -4.46, "asymmetry": 0.41, "isotope": "139La", "quadrupole_coupling_size_MHz": 22.2, "highest_NQR_line_MHz": 4.68}, "La7": {"Vzz_1e21_V_per_m2": 5.92, "asymmetry": 0.58, "isotope": "139La", "quadrupole_coupling_size_MHz": 29.5, "highest_NQR_line_MHz": 6.1}, "Ru": {"Vzz_1e21_V_per_m2": 3.23, "asymmetry": 0.45, "isotope": "101Ru", "quadrupole_coupling_size_MHz": 35.9, "highest_NQR_line_MHz": 10.4}, "Pt1": {"Vzz_1e21_V_per_m2": -22.8, "asymmetry": 0.13, "Vzz_axis": "at 87° to its shortest bond (to La)"}, "Pt2": {"Vzz_1e21_V_per_m2": -19.6, "asymmetry": 0.18, "Vzz_axis": "along c (towards a neighbouring La)"}, "Pt3": {"Vzz_1e21_V_per_m2": -9.42, "asymmetry": 0.01, "Vzz_axis": "towards a neighbouring La"}, "Pt4": {"Vzz_1e21_V_per_m2": 3.16, "asymmetry": 0.1, "Vzz_axis": "at 30° to its shortest bond (to La)"}}}, "ground_state": {"method": "r²SCAN", "program": "dft", "energy_above_hull_meV_per_atom": 26, "magnetic_order": "none"}, "notes_on_the_results": {"notes": ["At Pt4, a coarser mesh of k-points changes the gradient by 5%.", "By Löwdin's projections in the DFT code, Pt1's d orbitals hold 9.00 electrons, and dxy + dx²−y² − (dxz + dyz)/2 − dz² is −0.02, with z along the axis of Vzz; Pt2's d orbitals hold 9.04 electrons, and dxy + dx²−y² − (dxz + dyz)/2 − dz² is −0.02, with z along the axis of Vzz; Pt3's d orbitals hold 8.97 electrons, and dxy + dx²−y² − (dxz + dyz)/2 − dz² is +0.01, with z along the axis of Vzz. These counts move charge from anions to cations, so they compare only between sites with like neighbours, and to about 0.03 electron. A positive imbalance makes Vzz more positive, but uneven p orbitals, which aren't counted, often outweigh it.", "The gradient at Pt1, Pt2, Pt3 and Pt4 is what is left of large parts that cancel.", "At La1, La2, La3, La4, La5, La6, La7 and Ru, a coarser mesh of k-points may change the gradient by up to a quarter, or by 0.04 × 10²¹ V/m² where it is small.", "We haven't compared a gradient at Pt1, Pt2, Pt3 and Pt4 with measurement, so the known error doesn't cover it."]}, "run_times": {"this_property": ["r²SCAN single point with electric field gradients (12 atoms, 576 k-points): 73 s on 16 vCPUs (Intel Xeon).", "r²SCAN single point with electric field gradients on a coarser k-mesh as a check (12 atoms, 288 k-points): 4.7 min on 4 vCPUs (Intel Xeon).", "r²SCAN single point (12 atoms, 288 k-points): 26 s on 16 vCPUs (AMD EPYC).", "Together these used 45 vCPU-minutes."]}}